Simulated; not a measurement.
{"formula": "CsCaIrCl6", "space_group": "P312", "property": "spin–orbit splittings at the band edges", "method": {"name": "r²SCAN with spin–orbit coupling", "program": "dft", "known_error": "In our tests on 11 semiconductors with no atom heavier than tellurium, r²SCAN's split-off energies were typically 5% under the measured ones (in Carrier and Wei, arXiv:cond-mat/0403409), while its gaps are usually too narrow, and its spin splittings have had only one test against measurement (Sakano et al., arXiv:1205.3005)."}, "notes": ["The bands, and so the gap, were made self-consistent with spin–orbit coupling, with no atom moved.", "Coordinates of k are in the reciprocal axes of the conventional cell.", "The remaining notes are on the crystal's structure and ground state.", "In our tests on compounds of Rh, Ir, Pd, Pt or Au with oxygen or a halogen, the gap in r²SCAN+rVV10 was typically 30 to 50% narrower than HSE06's, which may itself be too wide.", "With spin–orbit coupling a gap in r²SCAN+rVV10 is usually too narrow, so it needn't be nearer the real one than the gap without."], "values": {"r²SCAN_gap_without_the_coupling_eV": 2.63, "r²SCAN_gap_with_the_coupling_eV": 2.41, "valence_top_at": "near k = (0.5, −0.25, 0.33)", "conduction_bottom_at": "near k = (0.67, −0.33, 0.08)", "valence_spin_splitting_meV": 17, "conduction_spin_splitting_meV": 6}, "structure": {"cell": {"a": 6.564, "c": 7.731}, "sites": [["Cs", "1a", 0, 0, 0], ["Ca", "1d", "1/3", "2/3", 0.5], ["Ir", "1f", "2/3", "1/3", 0.5], ["Cl", "6l", 0.3793, 0.0415, 0.6816]], "relaxed_in": "r²SCAN+rVV10", "starting_structure": "a calculated one from the Alexandria database"}, "ground_state": {"method": "r²SCAN+rVV10", "program": "dft", "energy_above_hull_meV_per_atom": 65, "magnetic_order": "none"}, "notes_on_the_results": {"notes": ["Without the coupling, the valence edge at M has three levels within 313 meV. With it, the second pair of levels there lies 514 meV lower than the first, and the third 753 meV lower. The closest fit to one threefold level has a split-off energy of 594 meV, with the reverse of the coupling's sign in p orbitals. That doesn't count as a value, since levels so far apart may be unrelated, and fit by chance.", "Without the coupling, the conduction edge isn't a threefold level that lies clear of the other bands, so it gets no split-off energy.", "Spins at the valence edge: the band's two branches lie 17 meV apart. The edge is a valley away from the k-points at which time reversal makes them meet, so it has no linear coefficient. Of such points the band comes nearest to the edge at L, 15 meV lower, near which its branches part by 2αk, with α of 0.08 eV Å along [2 1 0], 0.05 along [0 2 3], and next to nothing at right angles to both.", "Spins at the conduction edge: the band's two branches lie 5.9 meV apart. The edge is a valley away from the k-points at which time reversal makes them meet, so it has no linear coefficient. Of such points the band comes nearest to the edge at L, 45 meV higher, near which its branches part by 2αk, with α of 0.14 eV Å roughly along [0 3 −2] and next to nothing across it."]}, "run_times": {"this_property": ["r²SCAN single point, 2 runs (9 atoms): 6 s (48 k-points) and 18 s (150 k-points) on 4 vCPUs (Intel Xeon).", "r²SCAN single point with band energies, 3 runs (9 atoms, 48 k-points): from 9 s (bands at 11 k-points) to 21 s (bands at 35 k-points) on 4 vCPUs (Intel Xeon), summing to 41 s.", "r²SCAN+SOC single point with band energies (9 atoms, 48 k-points, with a search for the band edges over many further k-points): 23 s on 16 vCPUs (Intel Xeon).", "Together these used 10 vCPU-minutes."]}}